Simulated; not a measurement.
{"formula": "LuCuOS", "space_group": "P4/nmm", "property": "effective masses", "method": {"name": "r²SCAN without spin–orbit coupling or phonons, as the bare bands' conductivity masses, averaged over each edge's carriers at 300 K", "program": "The DFT code and BoltzTraP2 26.3.1", "known_error": "In our tests against HSE06 with spin–orbit coupling, r²SCAN's mean masses were 8% off for the electrons of 12 semiconductors and 13% off for the holes of nine, which were mostly too light."}, "notes": ["A carrier's mass is the harmonic mean over directions.", "The distance to the next band is the least at one k-point, among the states within 0.1 eV of the edge.", "r²SCAN puts lutetium's filled 4f level too high, so it may form the valence top here or mix into it, where a real crystal's doesn't.", "The remaining notes are on the crystal's structure and ground state.", "r²SCAN puts Cu's and Ag's filled d levels too high, so such a compound's gap is typically 0.6 to 1.1 eV too narrow, and can close."], "values": {"electron_mass_mₑ": 0.32, "electron_masses_by_direction_mₑ": {"in the ab plane": 0.27, "along c": 0.5}, "electron_density_of_states_mass_mₑ": 0.32, "effective_density_of_conduction_states_at_300_K_per_cm3": 4.4e+18, "conduction_bottom_at": "Γ", "distance_to_the_next_conduction_band_eV": 0.64, "hole_mass_mₑ": 1.2, "hole_masses_by_direction_mₑ": {"in the ab plane": 0.9, "along c": 4.4}, "hole_density_of_states_mass_mₑ": 3.2, "effective_density_of_valence_states_at_300_K_per_cm3": 1.4e+20, "valence_top_at": "Γ", "distance_to_the_next_valence_band_eV": 0.0}, "structure": {"origin_choice": 2, "cell": {"a": 3.743, "c": 8.31}, "sites": [["Lu", "2c", 0.25, 0.25, 0.3662], ["Cu", "2a", 0.75, 0.25, 0], ["O", "2b", 0.75, 0.25, 0.5], ["S", "2c", 0.25, 0.25, 0.8208]], "relaxed_in": "r²SCAN", "starting_structure": "a calculated one from the Open Quantum Materials Database"}, "ground_state": {"method": "r²SCAN", "program": "dft", "energy_above_hull_meV_per_atom": 61, "magnetic_order": "none"}, "notes_on_the_results": {"notes": ["Two bands meet at the valence top, to within 5 meV."]}, "run_times": {"this_property": ["r²SCAN single point with band energies, 5 runs (8 atoms, 72 k-points): from 6 s (bands at 1 k-point) to 24 s (bands at 205 k-points) on 4 vCPUs (Intel Xeon), summing to 73 s.", "r²SCAN single point with band energies, 2 runs (8 atoms, 72 k-points, bands at 320 k-points): 7 to 8 s each on 16 vCPUs (Intel Xeon).", "BoltzTraP2, band interpolation and Boltzmann transport (8 atoms, 3 bands, 497 irreducible k-points): 16 s on 4 vCPUs (Intel Xeon).", "Together these used 9.9 vCPU-minutes."]}}